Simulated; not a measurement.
{"formula": "Ho2Cu(SO4)2(TeO3)2", "space_group": "P-1", "property": "surface energy and band edges", "of": {"face": "(0 1 0)", "termination": "O, with O at 0.18 Å and Te at 1.16 Å beneath it as cut"}, "method": {"name": "r²SCAN on a slab, with HSE06 for the band edges that are marked so", "program": "our DFT code", "known_error": "Magnets with a gap are untested, and on ten faces of other crystals ionisation energies were on average 0.8 eV too low in r²SCAN and 0.4 eV off in HSE06, and up to 1.7 and 1.1 too low."}, "notes": ["The slab was started in the crystal's magnetic order, and no other was tried at the face.", "The moments are sizes, for each element's outermost atoms, however deep those lie. Each is within a sphere whose radius is about 0.4 of its atom's shortest bond, so a change in that bond at the face changes the value by that alone.", "The cut breaks 5.0 Ho–O (2.30 Å) bonds per nm², for the two new faces together.", "The slab's atoms weren't shaken in DFT, so any distortion that orders the orbitals at the face may have been missed. In our tests with a U on six faces whose ions have a choice of orbitals, shaking lowered two surface energies, by 12 and 23%.", "The band edges leave out the 4f levels of Ho, which may really lie in the gap and set the ionisation energy or the affinity.", "The slab is bare and stoichiometric. A learned potential (PET-OMat) chose its cut and starting positions, from which r²SCAN relaxed it, with its middle held. A reconstruction may have been missed.", "The values leave out spin–orbit coupling.", "The remaining notes are on the crystal's structure and ground state.", "Ho is calculated as trivalent, with its 4f electrons held in the core, so their moment and levels are left out. Its PAW file is pslibrary's, regenerated with an added f projector that was set by agreement with VASP.", "The ground state's values with spin–orbit coupling are our DFT code's without it, plus the changes that VASP finds in r²SCAN, since our DFT code can't add it with our PAW files that hold 4f electrons in the core.", "r²SCAN can choose the wrong magnetic order, or give one to a crystal that really has none."], "caution": "The crystal's structure or ground state is in some doubt; see the notes after the results.", "structure": {"cell": {"a": 5.149, "b": 7.81, "c": 8.092, "alpha": 62.42, "beta": 74.06, "gamma": 85.23}, "sites": [["Ho", "2i", 0.0658, 0.2504, 0.5209], ["Cu", "1a", 0, 0, 0], ["Te", "2i", 0.4929, 0.7266, 0.1539], ["S", "2i", 0.2576, 0.7463, 0.7497], ["O", "2i", 0.1484, 0.584, 0.7374], ["O", "2i", 0.1423, 0.7427, 0.9374], ["O", "2i", 0.1761, 0.9219, 0.5929], ["O", "2i", 0.2521, 0.5586, 0.3896], ["O", "2i", 0.252, 0.9275, 0.158], ["O", "2i", 0.2708, 0.187, 0.7547], ["O", "2i", 0.4457, 0.26, 0.288]], "relaxed_in": "r²SCAN", "starting_structure": "a measured one from the Crystallography Open Database", "slab": {"atoms": 126, "thickness_A": 20.7, "surface_cell": {"a": 8.09, "b": 10.3, "gamma": 74.1}}}, "values": {"surface_energy_J_per_m2": 0.36, "ionisation_energy_eV": 6.86, "electron_affinity_eV": 5.18, "ionisation_energy_hse06_eV": 8.36, "electron_affinity_hse06_eV": 4.02, "gap_at_face_eV": 1.67, "tensile_surface_stress_averaged_over_directions_N_per_m": 0.1, "outer_atoms_move_out_from_slab_middle_A": {"O": -0.16}, "moment_within_spheres_of_topmost_atoms_μB": {"Cu": 0.69}, "their_moment_within_spheres_in_the_crystal_μB": {"Cu": 0.69}}, "ground_state": {"method": "r²SCAN", "program": "our DFT code", "energy_above_hull_meV_per_atom": 0, "magnetic_order_without_4f_moments": "antiferromagnetic"}, "notes_on_the_results": {"notes": ["The remaining notes are on the crystal's structure and ground state.", "Without a U, the gap in r²SCAN of a compound with moments on an open d shell can be several times too narrow."]}, "run_times": {"this_property": ["The learned potential PET-OMat, first guess at the structure, which DFT may not use (42 atoms): 13 s on 4 vCPUs (AMD EPYC).", "The learned potential PET-OMat, screening and relaxations of candidate slabs, 4 runs: from 3.6 min (at most 96 atoms, 1 face) to 20 min (at most 200 atoms, 9 faces) on 16 vCPUs (AMD EPYC), summing to 34 min.", "Our DFT code, r²SCAN relaxation in a fixed cell, 8 runs (spin-polarised, cell with vacuum): from 79 s (84 atoms, 4 k-points, 6 steps) to 7.1 min (126 atoms, 9 k-points, 8 steps) on 16 vCPUs (AMD EPYC), summing to 25 min.", "Our DFT code, r²SCAN single point, 16 runs (spin-polarised): from 23 s (42 atoms, 24 k-points) to 5.3 min (126 atoms, 12 k-points, cell with vacuum) on 16 vCPUs, summing to 23 min.", "Our DFT code, r²SCAN single point with band energies, 5 runs (spin-polarised): from 24 s (42 atoms, 18 k-points, bands at 1 k-point) to 9.0 min (126 atoms, 12 k-points, bands at 17 k-points, cell with vacuum) on 16 vCPUs (AMD EPYC), summing to 23 min.", "Our DFT code, HSE06 single point with band energies (42 atoms, 18 k-points, bands at 2 k-points, spin-polarised): 8.0 min on 32 vCPUs (AMD EPYC).", "Our DFT code, HSE06 single point, 4 runs (84 atoms, spin-polarised, cell with vacuum): from 87 min (4 k-points) to 2.5 h (6 k-points) on 32 vCPUs (AMD EPYC), summing to 7.8 h.", "Together these used 282 vCPU-hours.", "These runs were for 4 cuts of its faces together."]}}